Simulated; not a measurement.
{"step": "Ru(CH2CHCHCH2)(PhEt)* + O* → Ru(CH2CHCHCH)(PhEt)* + OH*", "covered_by": "O*, 12 in the cell, or 7.5 a nm²", "abbreviations": {"PhEt": "ethylbenzene, C8H10"}, "face": "Ru(0001)", "about": "Part of a network of reactions for the thermal atomic layer deposition of Ru on itself. The slab was cut from the crystal at rev-vdW-DF2's lattice (a = 2.711, c = 4.276 Å), and is 6.4 Å thick, with its lowest 50% of atoms held. In rev-vdW-DF2's tests of this slab with Cl, CO and an adatom, a finer k-mesh than the energies' moved an energy of adsorption by up to 0.01 eV (0.5%), a wider cell (where the site was the same) by 0.01 eV (0.6%), and more held layers by 0.07 eV (3.3%), where the percentages are of those energies' mean size.", "method": "Plane-wave PAW DFT in our DFT code. rev-vdW-DF2 made the structures and vibrations, from starts that learned potentials proposed, and r²SCAN+rVV10, optB88-vdW and RPBE are single points on those structures. optB88-vdW is close kin to rev-vdW-DF2, so their agreement shows little. RPBE has no dispersion, so it binds large fragments too weakly, to the slab and to each other. A star marks what is adsorbed. Energies are electronic, with no zero-point energy unless they say so. PET-MAD ran with D3 dispersion. The slab is Ru100, with its lowest 50 atoms held, in a cell of 1.59 nm² by 25 Å, with a dipole correction. Its k-mesh is 2×2 shifted for structures and 3×3 shifted for energies, which are extrapolated from a Gaussian smearing of 0.2 eV. Each energy had a search for lower electronic states. rev-vdW-DF2's also tested for a magnet, and the other methods have spin only where it found one. In a bond or a structure the slab's atoms are marked (s) and the layer's (l), and z is from the slab's highest atom under the layer alone. Atoms count as bonded within 1.22 times the sum of their covalent radii plus 0.1 Å, and hollows of different stacking aren't told apart. Wavenumbers are with the slab held still, so by the reduced mass the stretch of a bond to one of its atoms is too low, by up to about half where that atom is much the lighter. The layer is held still too, so the stretch of a heavy atom's bond to one of its light atoms can be several times too low. The layer's copies are spectators, and whatever the equation names is added to them. Every structure has that same count, which stay whole on the slab but are arranged anew, and its energy is taken against the layer alone, as its own search arranged it, which needn't be the lowest way. What is added can squeeze the spectators into the rest of a small cell, which can cost more than on a wide face at this coverage. Only a metal atom that is added, bare or in a complex, may bond to spectators, and not if one of its ligands is their like. Any other bond to one counts as another species, and so as another step. Whether such a layer would form, or last at a process's temperature, isn't tested here. Each reactant and product is at its lowest found, in a cell of its own with the whole layer. But Ru(CH2CHCHCH2)(PhEt)* was sought by landing the free molecule, so a lower form may lie behind a barrier. A path may pass through such a form, and the values still count from the given one.", "the_layer_alone_in_rev-vdW-DF2": {"copies_by_their_bonds": {"O to 3 Ru": 12}}, "search": "The learned potential PET-MAD began 18 scans and 40 guesses with the bonds half made, tried tops in 112 further arrangements of the spectators, and refined the lowest. A further search put DFT's top on the clean face among the spectators. Another search began from a low pose of Ru(CH2CHCHCH2)(PhEt)* that DFT had relaxed. DFT tried only the lowest few paths, and a lower one may exist. Moves between sites, of the spectators too, are taken to be faster than the step.", "known_errors": ["Against 15 barriers of small molecules on Ru, Rh, Ir and NiAl, derived from measurements (three are those of functionals that match molecular beams, one of them RPBE), the mean absolute error was 0.41 eV (46% of the mean size) in rev-vdW-DF2, 0.50 (55%) in r²SCAN+rVV10, 0.35 (39%) in optB88-vdW and 0.16 (18%) in RPBE. On average rev-vdW-DF2 put the 7 from the gas 0.56 eV (77%) too low, the 5 splittings on the surface 0.29 eV (31%) too low and the 3 recombinations 0.28 eV (22%) too high. In rev-vdW-DF2, 29 differences between them of over 0.2 eV (0.87 on average) were 58% off, and 86% had the right sign. So rev-vdW-DF2 missed our pass mark (0.2 eV and 25%, with differences under 50% off and 85% right in sign). RPBE met it. Trends between faces are barely tested. No measured case had a halogen, a precursor or a large ligand, or was on Mo or a silicide.", "In all 26 whole reactions that were checked against tabulated enthalpies (of metal halides, carbonyls and RuO₄), all four methods put the way from the gaseous precursor to the film too far uphill, by a mean 1.6 to 1.9 eV a molecule (47% to 57% of the mean size). Their spread doesn't show this error, and how it's shared among the steps is unknown.", "That check is of clean faces. Among spectators only two values were checked, water's binding among O on Ru and CO's barrier to burning among O on Rh (with 0.44 of a layer, against the measured 0.5), and the mean absolute error was 0.18 eV (20% of the mean size) in rev-vdW-DF2, 0.33 (37%) in r²SCAN+rVV10, 0.18 (21%) in optB88-vdW and 0.27 (30%) in RPBE. These are too few for a pass.", "A lower arrangement may exist. A fragment that is no step's reactant has seldom had such a start.", "Of 161 random states and tops on covered faces, a search twice as long from another seed found one lower by over 0.1 eV for 29 (18%), by 1.12 eV at most, and only a higher one for 25. It found one for 1 of the 2 that had none.", "In 14 random cases with no spin in the narrower cells, VASP's r²SCAN+rVV10 gave the saddles' heights over their two ends within 0.008 eV of this program's on average (1.0% of their mean size), and 0.04 eV at worst."], "outcome": "The top is a saddle that was converged on DFT's forces, with a negative curvature along its mode. DFT relaxations from its two sides gave the structures before and after it. Those could stop at 0.05 eV/Å, so either may be a shelf and no true minimum.", "top_above_the_reactants_eV": {"covered": {"rev-vdW-DF2": 1.89, "r²SCAN+rVV10": 1.85, "optB88-vdW": 1.84, "RPBE": 2.12, "range": "0.28 eV, 15% of their mean size (0.05 eV without RPBE)"}, "clean": {"rev-vdW-DF2": 1.69, "r²SCAN+rVV10": 1.74, "optB88-vdW": 1.86, "RPBE": 2.22}}, "rise_of_the_top_from_the_clean_face_eV": {"rev-vdW-DF2": 2.02, "r²SCAN+rVV10": 2.12, "optB88-vdW": 1.72, "RPBE": 1.99, "range": "0.40 eV, 20% of their mean size (0.40 eV without RPBE)", "signs": "agree"}, "rates": {"about": "By transition-state theory, at kT/h over the highest in free energy of the top and the two sides, with no tunnelling, diffusion or count of equivalent paths. Where two fragments meet, a constant is per site, and is to be multiplied by both coverages. The adsorbate's atoms vibrate harmonically on a rigid slab, with imaginary modes and those under 50 cm⁻¹ raised to that, which understates the entropy of what is loosely bound. They leave out the layer's own vibrations and the entropy of its arrangements. The products apart have no energy here, so no rise to them is counted.", "°C": [200, 300, 400], "forward": {"rev-vdW-DF2_zero_point_change_to_the_top_eV": -0.14, "rev-vdW-DF2_prefactor_over_the_top_at_300_°C_per_s": "9.1e+12", "log10_rate_constant_per_s": {"rev-vdW-DF2": [-5.7, -2.4, -0.1], "r²SCAN+rVV10": [-5.3, -2.0, 0.2], "optB88-vdW": [-5.1, -1.9, 0.4], "RPBE": [-8.1, -4.4, -1.7], "range": [3.0, 2.5, 2.1], "range_without_RPBE": [0.6, 0.5, 0.5]}}}, "in_rev-vdW-DF2": {"apart": {"Ru(CH2CHCHCH2)(PhEt)*": "Ru to 4 Ru; H to 1 Ru; C to 1 Ru (×5)", "O*": "O to 3 Ru"}, "along_the_path": {"before": {"eV_against_the_top_on_the_structures_mesh": -1.02, "parting_C2–H3_Å": 1.09, "forming_H3–O30_Å": 2.25, "bonded": "Ru to 3 Ru; C to 1 Ru (×3); C to 2 Ru; O to 3 Ru"}, "top": {"eV_against_the_top_on_the_structures_mesh": 0.0, "parting_C2–H3_Å": 1.45, "forming_H3–O30_Å": 1.17, "bonded": "Ru to 3 Ru; C to 1 Ru (×3); C to 2 Ru; O to 2 Ru"}, "after": {"eV_against_the_top_on_the_structures_mesh": -0.22, "parting_C2–H3_Å": 2.05, "forming_H3–O30_Å": 0.99, "bonded": "Ru to 3 Ru; C to 1 Ru (×4); O to 2 Ru"}}, "at_the_top": {"bonds_to_the_slab_Å": {"Ru1–Ru(s)": [2.54, 2.78, 2.8], "C22–Ru(s)": [2.27], "C24–Ru(s)": [2.45, 2.49], "C26–Ru(s)": [2.28], "C28–Ru(s)": [2.28], "O30–Ru(s)": [2.06, 2.11]}, "own_bonds_Å": {"Ru1–C2": 2.05, "Ru1–C5": 2.35, "C2–C5": 1.41, "Ru1–C7": 2.25, "C5–C7": 1.41, "Ru1–C9": 2.15, "C7–C9": 1.43, "C12–C16": 1.52, "C16–C19": 1.5, "Ru1–C20": 2.24, "C19–C20": 1.43, "C20–C22": 1.48, "C22–C24": 1.45, "C24–C26": 1.43, "C19–C28": 1.42, "C26–C28": 1.47, "H3–O30": 1.17}, "bader_charge_e": -0.32, "bader_charges_e": {"Ru1": 0.52, "C2": -0.32, "C5": -0.05, "C7": -0.09, "C9": -0.11, "C12": 0.03, "C16": 0.04, "C19": 0.01, "C20": -0.13, "C22": -0.13, "C24": -0.12, "C26": -0.11, "C28": -0.14, "O30": -0.93}, "work_function_eV": {"the_layer_alone": 6.06, "with_it": 4.54}, "wavenumbers_cm-1": "1179i 65 79 87 97 108 132 147 157 158 167 183 220 226 246 253 288 289 310 326 364 401 409 428 461 489 517 529 564 567 597 681 692 734 749 790 811 832 847 869 879 903 926 940 957 964 982 986 998 1042 1049 1053 1064 1086 1096 1128 1145 1156 1188 1236 1251 1251 1281 1307 1330 1360 1370 1378 1393 1412 1422 1430 1442 1448 1451 2892 2939 2947 2973 3004 3014 3017 3020 3040 3043 3047 3049 3059 3069 3103", "to_the_nearest_spectators_Å": ["H10–O(l) 2.19", "H29–O(l) 2.25", "H18–O(l) 2.45"], "structure_Å": "Ru1 0.00 0.00 2.13; C2 -1.76 -0.67 2.93; H3 -2.84 -0.03 2.22; H4 -2.12 -1.71 2.88; C5 -1.22 -0.18 4.13; H6 -1.10 -0.81 5.02; C7 -0.53 1.05 4.05; H8 0.20 1.31 4.82; C9 -0.70 1.88 2.90; H10 -0.06 2.76 2.81; H11 -1.71 2.04 2.51; C12 1.28 -2.65 4.21; H13 0.50 -2.62 3.43; H14 1.21 -3.62 4.71; H15 1.07 -1.88 4.96; C16 2.67 -2.48 3.60; H17 3.43 -2.50 4.40; H18 2.91 -3.35 2.97; C19 2.94 -1.24 2.80; C20 2.11 -0.08 2.89; H21 1.71 0.06 3.90; C22 2.60 1.16 2.23; H23 2.10 2.09 2.54; C24 4.03 1.30 2.04; H25 4.47 2.27 2.30; C26 4.86 0.14 2.03; H27 5.88 0.22 2.43; C28 4.21 -1.17 2.17; H29 4.88 -2.00 2.37; O30 -3.70 0.32 1.50; Ru(s) -1.33 -1.16 -0.04; Ru(s) 1.34 -1.12 -0.04; Ru(s) -0.04 1.12 -0.15; Ru(s) 2.67 1.14 -0.03; Ru(s) 5.36 1.06 0.01; Ru(s) 4.05 -1.21 -0.11; Ru(s) -4.06 -1.09 -0.03; Ru(s) -2.75 1.10 -0.15; O(l) -0.02 4.21 1.16; O(l) 6.65 -2.71 1.19; O(l) 2.73 -5.07 1.24"}}, "notes": ["Some of the clean face's values are from a cell of another width."], "doubts": ["Some of these results are doubtful; see the notes after them."], "notes_on_the_results": {"doubts": ["Ru(CH2CHCHCH2)(PhEt)* has a ring that lies on the surface, and holds its Ru by only one carbon, so it's well on the way to splitting.", "In rev-vdW-DF2 1 of 7 starts of Ru(CH2CHCHCH2)(PhEt)* didn't stay as they were. The lowest of those became Ru(CH2CHCHCH2)* + PhEt*, 0.00 eV below the given state, which may be short-lived.", "Ru(CH2CHCHCH2)(PhEt)* on the clean face is 0.16 eV higher in rev-vdW-DF2 in the lowest pose found with no bond past the usual limit."]}, "run_times": ["a search for a fragment's layers with the learned potential PET-MAD (137 atoms): 3,325 s on 16 vCPUs (AMD EPYC).", "anneals by molecular dynamics, and relaxations with a learned potential, and not DFT (112 atoms): 113 s on one shared H100.", "relaxations with a learned potential, and not DFT (112 atoms): 1 s on one shared H100.", "rev-vdW-DF2 relaxation of a slab in our DFT code, 4 runs (112 atoms): 83 to 99 s each on 16 vCPUs (AMD EPYC).", "rev-vdW-DF2 single point on a slab in our DFT code, with a search for lower electronic states, 4 runs (112 to 142 atoms): 46 to 2,413 s each on 16 vCPUs (AMD EPYC, Intel Xeon).", "a search for a fragment's poses with the learned potential PET-MAD (129 atoms): 1,349 s on 16 vCPUs (AMD EPYC).", "a search for a step's saddles with the learned potential PET-MAD, 4 runs (130 to 142 atoms): 1,808 to 3,557 s each on 16 vCPUs (AMD EPYC).", "a search for a fragment's poses among spectators with the learned potential PET-MAD (141 atoms): 1,886 s on 16 vCPUs (Intel Xeon).", "rev-vdW-DF2 search for a saddle and its ends in our DFT code, with the learned potential PET-MAD choosing the steps, 4 runs (142 atoms): 842 to 2,213 s each on 16 vCPUs (AMD EPYC, Intel Xeon).", "r²SCAN+rVV10 single point on a slab in our DFT code, with a search for lower electronic states, 2 runs (112 to 142 atoms): 363 to 1,439 s each on 16 vCPUs (AMD EPYC, Intel Xeon).", "optB88-vdW single point on a slab in our DFT code, with a search for lower electronic states, 2 runs (112 to 142 atoms): 110 to 185 s each on 16 vCPUs (AMD EPYC, Intel Xeon).", "RPBE single point on a slab in our DFT code, with a search for lower electronic states, 2 runs (112 to 142 atoms): 75 to 213 s each on 16 vCPUs (AMD EPYC, Intel Xeon).", "rev-vdW-DF2 force constants of an adsorbate by finite differences in our DFT code, 5 runs (142 atoms): 1,966 to 2,712 s each on 16 vCPUs (AMD EPYC, Intel Xeon)."]}